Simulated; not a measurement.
{"defect": "one of the stack's own Si–Si bonds", "passivant": "N", "place": "1.6 Å into the Si from interface 1, Si(001) under SiO₂", "stack": "SiO₂ on Si(001) (model 3)", "series": ["the passivants of one bond (at Si89–Si104, one of the stack's own Si–Si bonds) in a stack of SiO₂ on Si(001) (model 3), by the passivant"], "model": "The clean cell has 208 atoms and is 10.9 × 10.9 Å in the plane. It repeats 18 Å of Si and 12 Å of amorphous SiO₂, with no vacuum. In the plane the Si has r²SCAN's lattice constant (a = 5.444 Å). The film is one small, fully bonded network of about 2.2 g/cm³, which stands in for the glass. The channel's atoms with one, two and three bonds to O number 2, 5 and 2 at interface 1, and 2, 5 and 0 at interface 2. The cell is one of 48 networks that were annealed by switching bonds under a model of springs, with six H atoms on chosen sorts of site. The learned potential PET-MAD relaxed the lowest, and r²SCAN chose among eight for a low energy, a clean gap, a small field in the channel and a usual density. The cell was aged until 47 anneals and pushes with PET-MAD proposed nothing that r²SCAN put 0.01 eV lower. r²SCAN then relaxed its atoms and its period. A real interface has many local structures, and this is only one. The disorder of so small a cell leaves a built-in field of about 0.5 V/nm in the film, in HSE06, which shifts its levels with depth.", "method": "Plane-wave PAW DFT in our DFT code, with waves that fade out about a cutoff of 510 eV and end at 561, the one k-point (¼, ¼, ¼) and 0.01 eV of Gaussian smearing. The meta-GGA r²SCAN and the screened hybrid HSE06 each relaxed all the atoms, at a fixed lattice. The learned potential PET-MAD, which knows no charge, relaxed 44 starts of the bare defect and 88 with the passivant, and proposed their forms. Rough neutral single points, and then the relaxed states' orbitals, suggested which charges could be stable with the Fermi level between about -1.6 and 2.7 eV on HSE06's scale below. No charge past ±4 was tried, nor past ±2 in a cell that differs from the clean one only by an O atom or an added H. r²SCAN relaxed the likeliest forms, and any that were built by rule, with the charge +2, +1 or 0 when bare and +1, 0 or −1 with the passivant. In each charge that the bare defect or the passivated one held, it also relaxed any new form among the lowest two that another learned potential found from those forms and 32 or more distortions. For the bare and the passivated defect that search had two rounds, whose starts and forms are counted together, repeats included. The second had more and other distortions, and handed up to twice as many forms to r²SCAN. HSE06 relaxed the lowest of them, and further starts. Each charge's lowest state was then solved again with a free spin and a search for lower electronic states. A charge counts only if it stays at the defect, and its periodic images are removed by this study's own solution of Komsa and Pasquarello's model for layered dielectrics. The single points are only of the charges that HSE06 holds. So small a cell can't show a shallow level. A layer's band edges are calculated apart, in the same functional on a k-mesh, and lined up by the potential at its inner atoms. They are the bulk material's, and lack a thin layer's confinement, though a monolayer's are those of the lone sheet. A crystal's have r²SCAN's shift from spin–orbit coupling, which nothing else has, and a glass's lie in the tails of its bands. No energy has vibrations or temperature.", "known_errors": "Against 10 measured activation energies of H₂'s reaction with dangling bonds and of the H's loss, with zero-point terms, HSE06 was 0.35 eV off on average (16% of their size). That missed our marks, but beat predicting no change between like cases. The others' mean misses were: HISS 0.36 eV (17%), r²SCAN 0.39 eV (18%). At the Si and Ge of a channel, its barriers counted from H₂ in the gas were on average 0.33 eV too low (21%), and its energies to free an H atom 0.48 eV too high (18%). Some of the measured barriers count from H₂ dissolved in the oxide, which could move that first error by 0.1 eV (6%) either way. Those are all in Si, SiGe, SiC or SiO₂, and no other material's, passivant's or step's energy was checked. r²SCAN's anharmonic X–H stretches were on average 2.6% from 12 measured ones, some of them on free surfaces. That failed our check, as it did no better between like cases than predicting no change. Against 10 measured levels of dangling bonds at Si and SiC under SiO₂, HSE06 was 0.58 eV off on average (28% of the gap). That failed our check, as it did no better between like cases than predicting no change. On Si its +1/0 levels were on average 0.31 eV too low (28%), and its 0/−1 levels 0.13 eV too high (12%). On SiC those of a C adatom over a second-layer C, which may not be the measured centre, were 2.01 eV too high (62%). Against 46 measured levels of main-group defects in bulk crystals, placed in the middle of such stacks' channels, HSE06 gave a value for 43, and was 0.13 eV off on average (7% of the gap). That missed our marks, but beat predicting no change between like cases. Against 24 measured levels of transition metals placed likewise, HSE06 was 0.18 eV off on average (13% of the gap). That passed our check. Against 9 measured levels in insulators, which are less surely assigned, HSE06 gave a value for 7, and was 0.54 eV off on average (8% of the insulator's calculated gap), mostly too low. That missed our marks, but beat predicting no change between like cases. Against 36 measured valence offsets at insulators, HSE06 was 0.73 eV off on average (36% of their size), mostly too low. That missed our marks, but beat predicting no change between like cases. HSE06's isotropic hyperfine couplings were a median of 22% from 9 measured ones. That missed our marks, but beat predicting no change between like cases. This stack's HSE06 barrier for holes from Si into amorphous SiO₂, as a mean over its interfaces, is 0.69 eV (15%) under the median of 4 laboratories' measurements. This stack's HSE06 barrier for electrons from the valence edge of Si into amorphous SiO₂, as a mean over its interfaces, is 0.55 eV (13%) under the median of 2 laboratories' measurements. A 4×4 k-mesh moved r²SCAN's formation energies of seven defects by up to 0.03 eV (about 1%) in a stack on Si that is 12 Å wide, and a Si vacancy's by 0.18 eV (about 5%) in one of 11 Å. The search for forms had one round unless the method says two, and it can miss a lower one, above all in a glass. After one round, a harder search put some charge over 0.1 eV lower in r²SCAN in 18 of 70 random defects, by 0.55 eV on average (19% of those formation energies) and up to 1.3. After two, a third round did so in 8 of 50 others, by 0.47 eV on average (23% of those formation energies) and up to 1.0. A state with fewer than two unpaired electrons had our DFT code's light search for lower electronic states, and its standard one lowered none of 180 such states. In 139 defects, VASP's r²SCAN levels on the same structures differed by 0.02 eV on average (0.8% of the first layer's HSE06 gap). In 73 cases drawn at random, a wider search from another seed found a passivated form over 0.1 eV lower in r²SCAN for 21, by up to 3.44 eV (74% of its binding energy). In 69 cases, VASP's r²SCAN binding energy on the same structures differed by 0.03 eV on average (0.5%).", "notes": ["In HSE06's charge +1 the named bond is still whole, and another has broken.", "At a level outside the gap of Si, one of the two charges would in time give its carrier to those bands. It stays at the defect here, since this thin cell's gap is wider or its own atoms hold it.", "With the passivant: In HSE06's charge 0 and −1 the defect's rebonding has left Si95 short of a bond, about 5 Å away and 2.3 Å into the Si from interface 1, Si(001) under SiO₂. In charge 0 an unpaired electron is centred there. A carrier on such an atom counts as staying at the defect, but the place given and the model of the images don't follow it there. "], "conventions": "Edges, levels and orbitals count from each functional's own valence edge of Si, where that layer comes nearest to the bare defect. A built-in field makes that edge vary with depth, which moves any energy that changes the charge. A binding energy is what it takes to remove the passivant, and a reaction energy is negative where passivation gives energy off. An energy at an edge or at mid-gap has the Fermi level there in Si, and each defect in its lowest held charge. Atoms keep their numbers in the clean stack, added ones follow those, and z runs across the layers. Each near atom is at its periodic image nearest the defect, so a bond may cross the cell's edge. An IAO charge is an atom's charge in our DFT code's intrinsic atomic orbitals.", "band_edges_eV": {"HSE06": {"Si": {"valence": 0.0, "conduction": 1.13}, "amorphous SiO₂": {"valence": -3.42, "conduction": 4.05}}, "HISS": {"Si": {"valence": 0.0, "conduction": 1.41}, "amorphous SiO₂": {"valence": -3.92, "conduction": 4.62}}, "TASK": {"Si": {"valence": 0.0, "conduction": 1.0}, "amorphous SiO₂": {"valence": -3.24, "conduction": 5.26}}, "r²SCAN": {"Si": {"valence": 0.0, "conduction": 0.76}, "amorphous SiO₂": {"valence": -2.84, "conduction": 3.52}}, "G₀W₀ from HSE06, in the bulk crystal, on HSE06's scale, with no like correction to the defect's levels": {"known_error": "G₀W₀'s edges aren't shown to be better than the hybrids'. It has no vertex terms or vibrations, its gap of Si is 1.41 eV, or 26% over the 1.12 measured at room temperature, and a start from r²SCAN made seven crystals' gaps 6 to 15% narrower.", "Si": {"valence": -0.55, "conduction": 0.86}}}, "binding_energy_eV": {"against a free N atom": {"with both in charge +1": {"HSE06": 7.89, "HISS": 8.04, "r²SCAN": 7.86}, "with both in charge 0": {"HSE06": 5.6, "HISS": 5.58, "r²SCAN": 5.71}, "at the valence edge": {"HSE06": 6.89, "HISS": 7.16, "r²SCAN": 6.64}, "at mid-gap": {"HSE06": 6.32, "HISS": 6.46, "r²SCAN": 6.26}, "at the conduction edge": {"HSE06": 6.01, "HISS": 6.0, "r²SCAN": 5.96}}}, "reaction_energy_at_mid-gap_eV": {"exchanging atoms with N₂ molecules": {"HSE06": -1.42, "HISS": -1.77, "r²SCAN": -1.48}, "from NH₃, giving off 3/2 H₂": {"HSE06": -0.31, "HISS": -0.54, "r²SCAN": -0.49}}, "effect on the gap of Si": {"bare, it is neutral across the gap; with the passivant, it has a deep level in the gap": ["HSE06", "HISS", "TASK", "r²SCAN"]}, "lowest_held_charges_as_the_Fermi_level_rises_through_that_gap": {"bare": {"HSE06": ["0"], "HISS": ["0"], "TASK": ["0"], "r²SCAN": ["0"]}, "passivated": {"HSE06": ["+1", "−1"], "HISS": ["+1", "−1"], "TASK": ["+1", "−1"], "r²SCAN": ["+1", "−1"]}}, "charge_transition_levels_eV": {"bare": {"+2/+1, which are never the lowest together in HSE06": {"HSE06": -0.11, "HISS": 0.01, "TASK": -0.56}, "+2/0": {"HSE06": -0.56, "HISS": -0.43, "TASK": -1.08}, "+1/0, which are never the lowest together in HSE06": {"HSE06": -1.0, "HISS": -0.88, "TASK": -1.6, "r²SCAN": -1.22}}, "passivated": {"+1/0, which are never the lowest together in HSE06": {"HSE06": 1.29, "HISS": 1.58, "TASK": 0.93, "r²SCAN": 0.93}, "+1/−1": {"HSE06": 1.0, "HISS": 1.28, "TASK": 0.76, "r²SCAN": 0.72}, "0/−1, which are never the lowest together in HSE06": {"HSE06": 0.71, "HISS": 0.99, "TASK": 0.6, "r²SCAN": 0.51}}}, "agreement_of_the_functionals": {"spread_of_the_binding_energy_at_mid-gap": "0.20 eV, or 3% of HSE06's binding energy", "all_give_the_reaction_with_the_elements_one_sign": true}, "bare_at_mid-gap_in_HSE06": [{"charge": "0", "net_spin_moment_mu_B": 0, "atoms": [{"atom": "Si89", "bonds_angstrom": {"O107": 1.638, "Si83": 2.319, "Si104": 2.34, "Si86": 2.341}, "bond_angles_degrees": [100.9, 103.1, 106.3, 112.6, 112.6, 120.1], "iao_charge": 0.47, "iao_charge_in_the_clean_stack": 0.47}, {"atom": "Si104", "bonds_angstrom": {"O196": 1.639, "O144": 1.647, "Si96": 2.308, "Si89": 2.34}, "bond_angles_degrees": [104.8, 107.4, 107.5, 108.1, 109.6, 119.2], "iao_charge": 1.03, "iao_charge_in_the_clean_stack": 1.03}], "distances_across_the_defect_angstrom": {"Si89–Si104": 2.34}, "largest_move_of_a_host_atom_angstrom": {"within 5 Å": 0.0, "beyond": 0.0}, "included_correction_for_periodic_images_eV": 0.0}], "passivated_in_HSE06": [{"charge": "+1", "net_spin_moment_mu_B": 0, "atoms": [{"atom": "N209", "bonds_angstrom": {"Si104": 1.679, "Si89": 1.746, "Si96": 1.754}, "bond_angles_degrees": [95.6, 122.9, 139.7], "iao_charge": -1.1}, {"atom": "Si89", "bonds_angstrom": {"N209": 1.746, "O107": 1.798, "Si83": 2.308, "Si86": 2.324}, "bond_angles_degrees": [84.2, 104.4, 113.4, 113.8, 117.7, 118.6], "iao_charge": 0.85, "iao_charge_in_the_clean_stack": 0.47}, {"atom": "Si104", "bonds_angstrom": {"O196": 1.591, "O144": 1.597, "N209": 1.679, "O107": 1.75}, "bond_angles_degrees": [87.7, 107.4, 112.9, 114.3, 115.7, 116.1], "iao_charge": 1.73, "iao_charge_in_the_clean_stack": 1.03}, {"atom": "Si96", "bonds_angstrom": {"N209": 1.754, "Si88": 2.346, "Si87": 2.349, "Si103": 2.426}, "bond_angles_degrees": [99.6, 100.9, 106.2, 115.1, 116.1, 118.1], "iao_charge": 0.43, "iao_charge_in_the_clean_stack": -0.11}], "distances_across_the_defect_angstrom": {"Si89–Si104": 2.54}, "new_bonds_angstrom": {"Si89–N209": 1.75, "Si96–N209": 1.75, "Si104–O107": 1.75, "Si104–N209": 1.68}, "broken_bonds_angstrom": {"Si96–Si104": 3.02}, "largest_move_of_a_host_atom_angstrom": {"within 5 Å": 1.46, "beyond": 0.45}, "included_correction_for_periodic_images_eV": 0.07, "near_atoms_angstrom": {"N209": [-0.16, -0.39, -0.41], "Si104": [-0.13, 0.35, 1.09], "Si89": [0.96, 0.72, -1.17], "O107": [1.18, 1.35, 0.5], "Si96": [-1.34, -1.6, -0.86], "O144": [-1.36, 1.31, 1.42], "O196": [0.24, -0.66, 2.27], "Si86": [-0.07, 2.46, -2.31], "Si101": [-2.46, 2.3, 0.65], "Si83": [2.74, -0.33, -2.2], "Si87": [-2.81, -0.28, -2.13], "Si97": [1.76, 2.92, 0.98], "Si131": [0.95, -2.08, 2.75], "Si88": [-0.01, -3.09, -2.09], "Si103": [-2.69, -2.59, 0.9], "Si78": [-1.45, 1.05, -3.55], "Si94": [-1.34, 3.75, -0.82], "Si75": [1.32, -1.69, -3.49], "O191": [-0.11, -3.31, 2.66], "O174": [-3.68, 0.05, 2.94], "Si105": [-4.26, -1.24, 2.08]}}, {"charge": "0", "net_spin_moment_mu_B": 1, "atoms": [{"atom": "N209", "bonds_angstrom": {"Si104": 1.725, "Si89": 1.735, "Si96": 1.761}, "bond_angles_degrees": [98.4, 123.4, 136.2], "iao_charge": -1.1}, {"atom": "Si89", "bonds_angstrom": {"O107": 1.623, "N209": 1.735, "Si83": 2.333, "Si86": 2.343}, "bond_angles_degrees": [104.6, 106.8, 109.7, 110.7, 112.3, 112.4], "iao_charge": 0.97, "iao_charge_in_the_clean_stack": 0.47}, {"atom": "Si104", "bonds_angstrom": {"O196": 1.627, "O144": 1.634, "N209": 1.725, "Si103": 2.397}, "bond_angles_degrees": [98.4, 105.9, 108.3, 109.2, 114.4, 119.3], "iao_charge": 1.38, "iao_charge_in_the_clean_stack": 1.03}, {"atom": "Si95", "bonds_angstrom": {"Si98": 2.316, "Si84": 2.331, "Si85": 2.37}, "bond_angles_degrees": [98.0, 109.6, 110.9], "iao_charge": -0.18, "iao_charge_in_the_clean_stack": -0.11}, {"atom": "Si103", "bonds_angstrom": {"Si105": 2.34, "Si104": 2.397, "Si125": 2.407, "Si96": 2.44}, "bond_angles_degrees": [66.1, 101.1, 104.0, 104.6, 127.6, 127.7], "iao_charge": -0.36, "iao_charge_in_the_clean_stack": -0.19}], "distances_across_the_defect_angstrom": {"Si89–Si104": 3.05}, "new_bonds_angstrom": {"Si89–N209": 1.74, "Si96–N209": 1.76, "Si103–Si104": 2.4, "Si104–N209": 1.73}, "broken_bonds_angstrom": {"Si89–Si104": 3.05, "Si95–Si103": 3.24}, "largest_move_of_a_host_atom_angstrom": {"within 5 Å": 0.99, "beyond": 0.39}, "hirshfeld_spins": {"Si95": 0.39, "Si104": 0.08, "Si96": 0.07}, "hyperfine_couplings_MHz": [{"atom": "Si95", "isotope": "Si-29", "isotropic": -324.3, "principal_values": [-425.4, -274.7, -272.8]}, {"atom": "Si104", "isotope": "Si-29", "isotropic": -176.2, "principal_values": [-195.2, -166.9, -166.6]}, {"atom": "Si96", "isotope": "Si-29", "isotropic": -107.2, "principal_values": [-124.4, -99.1, -98.1]}, {"atom": "Si98", "isotope": "Si-29", "isotropic": 16.4, "principal_values": [6.6, 20.7, 21.9]}], "localised_orbitals": [{"eV": 0.89, "spin": "down", "filling": 0.0, "share_on_the_near_atoms": 0.27, "largest_shares": {"Si95": 0.32, "Si103": 0.06, "Si104": 0.06, "Si96": 0.06}}], "included_correction_for_periodic_images_eV": 0.0}, {"charge": "−1", "net_spin_moment_mu_B": 0, "atoms": [{"atom": "N209", "bonds_angstrom": {"Si89": 1.727, "Si104": 1.737, "Si96": 1.771}, "bond_angles_degrees": [99.4, 122.5, 136.6], "iao_charge": -1.1}, {"atom": "Si89", "bonds_angstrom": {"O107": 1.623, "N209": 1.727, "Si83": 2.336, "Si86": 2.344}, "bond_angles_degrees": [105.2, 106.5, 108.6, 111.2, 112.2, 112.7], "iao_charge": 0.97, "iao_charge_in_the_clean_stack": 0.47}, {"atom": "Si104", "bonds_angstrom": {"O196": 1.64, "O144": 1.643, "N209": 1.737, "Si103": 2.338}, "bond_angles_degrees": [96.7, 107.3, 107.8, 108.2, 115.1, 119.6], "iao_charge": 1.31, "iao_charge_in_the_clean_stack": 1.03}, {"atom": "Si95", "bonds_angstrom": {"Si98": 2.31, "Si84": 2.328, "Si85": 2.367}, "bond_angles_degrees": [93.1, 103.0, 105.9], "iao_charge": -0.42, "iao_charge_in_the_clean_stack": -0.11}, {"atom": "Si103", "bonds_angstrom": {"Si105": 2.324, "Si104": 2.338, "Si125": 2.382, "Si96": 2.387}, "bond_angles_degrees": [69.0, 105.1, 105.5, 106.2, 126.8, 127.3], "iao_charge": -0.3, "iao_charge_in_the_clean_stack": -0.19}, {"atom": "Si96", "bonds_angstrom": {"N209": 1.771, "Si88": 2.339, "Si87": 2.351, "Si103": 2.387}, "bond_angles_degrees": [94.0, 101.9, 105.7, 107.4, 116.3, 126.1], "iao_charge": 0.45, "iao_charge_in_the_clean_stack": -0.11}], "distances_across_the_defect_angstrom": {"Si89–Si104": 3.04}, "new_bonds_angstrom": {"Si89–N209": 1.73, "Si96–N209": 1.77, "Si103–Si104": 2.34, "Si104–N209": 1.74}, "broken_bonds_angstrom": {"Si89–Si104": 3.04, "Si95–Si103": 3.26, "Si96–Si104": 2.68}, "largest_move_of_a_host_atom_angstrom": {"within 5 Å": 0.92, "beyond": 0.34}, "included_correction_for_periodic_images_eV": 0.03}], "higher_forms_with_the_passivant": {"charge +1": {"r²SCAN": [{"eV_higher": 0.85, "net_spin_moment_mu_B": 0, "new_bonds_angstrom": {"Si89–N209": 1.75, "Si96–N209": 1.76, "Si104–N209": 1.68}, "broken_bonds_angstrom": {"Si89–Si104": 3.04}}]}, "charge 0": {"r²SCAN": [{"eV_higher": 0.39, "net_spin_moment_mu_B": 1, "new_bonds_angstrom": {"Si95–Si96": 2.59, "Si96–N209": 1.74, "Si103–N209": 1.76, "Si104–N209": 1.72}, "broken_bonds_angstrom": {"Si96–Si103": 2.74, "Si96–Si104": 3.0}}, {"eV_higher": 0.53, "net_spin_moment_mu_B": 1, "new_bonds_angstrom": {"Si89–N209": 1.75, "Si96–N209": 1.77, "Si104–N209": 1.73}, "broken_bonds_angstrom": {"Si89–Si104": 2.85, "Si96–Si104": 2.96}}]}, "charge −1": {"r²SCAN": [{"eV_higher": 0.29, "net_spin_moment_mu_B": 0, "new_bonds_angstrom": {"Si89–N209": 1.65, "Si95–Si96": 2.4, "Si103–Si104": 2.33, "Si104–N209": 1.65}, "broken_bonds_angstrom": {"Si89–Si104": 2.97, "Si95–Si103": 3.66, "Si96–Si104": 3.3}}, {"eV_higher": 0.78, "net_spin_moment_mu_B": 0, "new_bonds_angstrom": {"Si89–N209": 1.71, "Si90–O107": 1.93, "Si97–N209": 1.84, "Si104–N209": 1.7}, "broken_bonds_angstrom": {"Si89–Si104": 2.99}}, {"eV_higher": 0.88, "net_spin_moment_mu_B": 0, "new_bonds_angstrom": {"Si89–N209": 1.63, "Si104–N209": 1.62}, "broken_bonds_angstrom": {"Si89–Si104": 2.91}}]}}, "run_times": ["r²SCAN relaxation in our DFT code, 39 runs (208 to 209 atoms): 37 to 443 s each on 16 vCPUs (AMD EPYC, Intel Xeon, Intel Xeon 6975P-C).", "search of the defect's forms with the learned potential PET-MAD, 4 runs (208 to 209 atoms): 201 to 491 s each on 16 vCPUs (AMD EPYC, Intel Xeon).", "r²SCAN single point with a search for lower states in our DFT code, 9 runs (208 to 209 atoms): 67 to 500 s each on 16 vCPUs (AMD EPYC, Intel Xeon).", "r²SCAN rough single points on the proposed forms in our DFT code, 6 runs (208 to 209 atoms): 44 to 116 s each on 16 vCPUs (AMD EPYC, Intel Xeon).", "relaxations with a learned potential, and not DFT, 12 runs (208 to 209 atoms): 5 to 14 s each on one shared H100.", "HSE06 relaxation in our DFT code (208 atoms): 17 s on one H200.", "HSE06 single point with a search for lower states in our DFT code, 3 runs (208 atoms): 25 to 27 s each on one H200.", "HSE06 relaxation in our DFT code, 3 runs (208 atoms): 14 to 34 s each on one H100.", "HSE06 single point with a search for lower states in our DFT code (208 atoms): 29 s on one H100.", "HISS single point with a search for lower states in our DFT code, 4 runs (208 atoms): 44 to 50 s each on one H200.", "TASK single point with a search for lower states in our DFT code, 7 runs (208 to 209 atoms): 72 to 254 s each on 16 vCPUs (AMD EPYC, Intel Xeon).", "HSE06 relaxation in our DFT code, 3 runs (209 atoms): 325 to 865 s each on 16 vCPUs (AMD EPYC 9755, Intel Xeon, Intel Xeon 6975P-C).", "HSE06 single point with a search for lower states in our DFT code, 3 runs (209 atoms): 722 to 973 s each on 16 vCPUs (AMD EPYC, Intel Xeon).", "HISS single point with a search for lower states in our DFT code, 3 runs (209 atoms): 703 to 1,996 s each on 16 vCPUs (AMD EPYC, Intel Xeon)."]}